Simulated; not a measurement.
{"formula": "KPaS2", "space_group": "R-3m", "property": "electric field gradients and quadrupole couplings", "method": {"name": "r²SCAN+rVV10", "program": "dft", "known_error": "In our tests on 74 crystals, none a known magnet or with a U, 83 quadrupole couplings lay typically 10% from the measured ones, but small ones can be far off, and in four salts with nearly degenerate d orbitals Fe's Mössbauer splittings were mostly 1.6 to 3 times too large."}, "notes": ["The gradients are for atoms at rest. Vzz is the tensor's principal value of largest size. A coupling is the size of eQVzz/h, for the isotope's tabulated quadrupole moment Q (Stone, IAEA, INDC(NDS)-0833, 2021).", "Spin–orbit coupling is left out, which can move the gradients at and beside Pa. In our tests it moved some heavy elements' by next to nothing, and Bi's in Bi₂Se₃ by over half.", "The gradients are those of the magnetic state, whose order, uneven filling of the orbitals or slight distortion can give a site a gradient or an asymmetry that the structure's symmetry forbids. Where it makes a site's atoms differ, the largest is given. An NQR line leaves out the hyperfine field of that order, which would split it.", "The remaining notes are on the crystal's structure and ground state.", "Few compounds of Pa have been made, so a missing competing phase is likelier than usual.", "A partly filled 5f shell has several states in r²SCAN, and a calculation can end in one that is up to 0.1 eV per atom above the lowest, with another gap and another ranking of the magnetic orders.", "r²SCAN puts the filled 5f levels of protactinium too high and the empty ones too low, which can close a gap.", "r²SCAN+rVV10 can give a metal moments that are too large, or that the real one lacks, and can choose the wrong order."], "caution": "Some of these results are doubtful; see the notes after them.", "structure": {"cell": {"a": 3.984, "c": 22.414}, "sites": [["K", "3a", 0, 0, 0], ["Pa", "3b", 0, 0, 0.5], ["S", "6c", 0, 0, 0.2378]], "relaxed_in": "r²SCAN+rVV10", "starting_structure": "a calculated one from the Open Quantum Materials Database"}, "values": {"sites": {"K": {"Vzz_1e21_V_per_m2": -1.88, "asymmetry": 0.04, "Vzz_axis": "along c", "isotope": "39K", "quadrupole_coupling_size_MHz": 2.74, "highest_NQR_line_MHz": 1.37}, "Pa": {"Vzz_1e21_V_per_m2": null}, "S": {"Vzz_1e21_V_per_m2": 0.3, "asymmetry": 0.89, "isotope": "33S", "quadrupole_coupling_size_MHz": 0.508, "highest_NQR_line_MHz": 0.285}}}, "ground_state": {"method": "r²SCAN+rVV10", "program": "dft", "energy_above_hull_meV_per_atom": 70, "magnetic_order": "antiferromagnetic"}, "notes_on_the_results": {"notes": ["In 10²¹ V/m², Vzz comes out as −9.7 (asymmetry 0.97) at Pa. That isn't given as a value, since the f shell may be partly filled, and this calculation can't be relied on for which of its orbitals are filled.", "At S, a coarser mesh of k-points may change the gradient by up to a quarter, or by 0.04 × 10²¹ V/m² where it is small.", "Where the asymmetry is near 1, Vzz's sign and axis say little.", "The remaining notes are on the crystal's structure and ground state.", "The ground state's moments on protactinium are the spins alone, without the orbital moments that spin–orbit coupling brings. The real moments on protactinium, and their order, may be quite different, or they may vanish.", "A distortion to a lower symmetry strains the crystal by up to 1.1%, which is averaged out in the structure that is given."]}, "run_times": {"this_property": ["r²SCAN+rVV10 single point with electric field gradients, 2 runs (8 atoms, spin-polarised): 73 s (1,024 k-points) and 1.9 min (1,920 k-points) on 16 vCPUs (AMD EPYC)."]}}